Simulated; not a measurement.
{"formula": "NaIr2Ga2", "space_group": "P4/mbm", "property": "optical response and colour of a metal", "method": {"name": "r²SCAN", "program": "dft", "known_error": "In our tests on 21 metals, its reflectance near 633 nm missed the measured one by 4 percentage points in the median, but by 19 to 28 in copper, TiN and AuAl₂, and in an earlier test by 38 in VN."}, "notes": ["The spectrum is that of independent particles, without local fields or spin–orbit coupling. The free electrons' damping isn't calculated, but taken as 0.1 eV. The transitions between bands are smeared by 0.1 eV, and their lifetimes, which would smooth peaks and dips, are left out.", "A reflectance is a flat surface's at normal incidence, and the colour is that of its mirror reflection in daylight. They and ε are means over polarisations. The film is free-standing and has that mean ε, and the sunlight is AM1.5G. The sphere is far smaller than the wavelength, and a value for a range is a mean over photon energy.", "The lowest plasmon is taken as the first energy at which ε₁ rises through zero with an ε₂ under 2, or under 5 if that zero is sharp. The strongest peak of energy loss can lie far higher. Over 8 eV ε₁ often grazes zero, so the plasmon can be many eV wide, and another zero could have counted. Its energy hasn't been tested against measurement."], "values": {"unscreened_plasma_energy_of_free_electrons_eV": 4.1, "least_unscreened_plasma_energy_over_polarisations_eV": 4.01, "polarisation_of_plasmon_and_onset": "none, as they are those of the mean ε", "lowest_plasmon_eV": 17.73, "interband_onset_eV": null, "reflectance_percent": {"450 nm": 49, "550 nm": 48, "633 nm": 51, "650 nm": 52}, "permittivity_at_633_nm": {"ε1": -3.3, "ε2": 14}, "interband_ε2": {"0.5 eV": 54, "0.75 eV": 35, "1 eV": 38, "1.25 eV": 32, "1.5 eV": 20, "2 eV": 14, "3 eV": 7.4, "5 eV": 9.2}, "plasmonic_quality_−ε1/ε2_at_633_nm": 0.23, "colour_CIELAB": {"L*": 75, "a*": 1, "b*": 1, "C*": 2}, "sunlight_absorbed_by_an_opaque_piece_percent": 44, "daylight_through_a_10_nm_film_percent": 34, "width_of_hyperbolic_range_eV": 0.0, "absorption_of_a_small_sphere_in_water_um2_per_um3": {"400 to 700 nm": 20, "700 to 1350 nm": 6.9}, "mean_interband_ε2_from_800_to_2500_nm": 34}, "structure": {"cell": {"a": 7.367, "c": 2.847}, "sites": [["Na", "2a", 0, 0, 0], ["Ir", "4h", 0.1502, 0.6502, 0.5], ["Ga", "4g", 0.3555, 0.8555, 0]], "relaxed_in": "r²SCAN", "starting_structure": "a calculated one from the Open Quantum Materials Database"}, "ground_state": {"method": "r²SCAN", "program": "dft", "energy_above_hull_meV_per_atom": 0, "magnetic_order": "none"}, "notes_on_the_results": {"notes": ["The free electrons' plasma energy is 4.10 eV (4.0 across c and 4.3 along c). The mean ε₁ first rises through zero at 2.96 eV, but with an ε₂ of 7.7 that is too damped to count as a plasmon. The lowest zero that is sharp, or has little loss, is the plasmon at 17.73 eV.", "Up to 8 eV, the mean ε₂ of the transitions between bands has local peaks of 53 at 0.5 eV, 9.8 at 5.2 eV and 8.9 at 6.8 eV. It is already over 1 at 0.3 eV, the lowest energy that is looked at, so no onset is given. A clear window, in which it stays under 1 just above the plasmon, is looked for only where the plasmon lies under 5 eV.", "At 633 nm, by axis, ε is −6.9 + 18i across c and 4.0 + 8.2i along c. Depending on the polarisation, it reflects 60% across c and 33% along c, a contrast of 28 points by the unrounded values.", "Between 0.5 and 5 eV, a small sphere of it in water absorbs with its most prominent peak at 4.16 eV, where its cross-section for each volume is 49 μm² per μm³ and ε is −0.70 + 5.6i for the polarisation that absorbs most. The sphere's plasmon needs ε₁ near −3.5 and a small ε₂.", "From 1.51 eV to 3.29 eV, ε₁ is negative for one polarisation and positive for another, and that is the widest of several such stretches. But to count as hyperbolic it has to be larger in size than ε₂ in both, and no such range is 0.05 eV wide. Within that stretch it comes nearest at 2.76 eV, where ε is −5.1 + 8.9i across c and 7.2 + 9.3i along c."]}, "run_times": {"this_property": ["r²SCAN single point with independent-particle optics (10 atoms, 400 k-points, 200-point k-mesh for the optics, 139 bands, k·p interpolation between the k-points): 2.0 min on 4 vCPUs (Intel Xeon)."]}}